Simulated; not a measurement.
{"formula": "K2TiO3", "space_group": "Cmcm", "property": "doping limits", "method": {"name": "r²SCAN supercells of the charged native defects, at one k-point, corrected for their size, and set against HSE06's band edges", "program": "VASP 6.6.1, with our DFT code for the band edges and the permittivity, and pydefect 0.10.1 for the correction", "known_error": "Where two crystals' limits differed by 0.75 eV or more, the one with the lower value had reached the higher measured carrier density in 26 of 26 p-type pairs, mostly against three oxides, and 36 of 47 n-type ones, and in wide gaps the limits can be too hopeful by 0.7 eV or more."}, "notes": ["The limits are from vacancies of K, Ti and O; interstitial K, Ti and O; the antisites O on K, O on Ti, K on O, Ti on O and Ti on K. Net charges are in brackets, with any spin. With its electrons paired, each is taken at its usual charges, or, if it has none, at growing charges of both signs, up to one that is too great for it, and beyond 4 only as far as its ions' full charges lead. Unpaired electrons are tried where one of those states has a level for them. A listed state needn't be the defect's stable one anywhere in the gap, and at a high charge may include carriers that the host traps beside it. The supercell has 72 atoms, and its images lie 10.0 Å apart. There, at one mean-value k-point, away from Γ, VASP relaxed 72 defect structures with PBEsol, and then, with r²SCAN, each defect's best at each charge that it held. A relaxation stops, often at its first step in the second functional, once it is predicted to gain under 4 meV more in the first or 8 meV in the second, and that gain is counted. One that runs out of steps may have up to 50 meV left. The size correction (after Kumagai and Oba) uses a static permittivity of 7 to 24 by axis.", "A limit is the Fermi level at which the first of these native defects costs nothing, and says nothing of whether a dopant dissolves or is shallow.", "Aligned by the mean electrostatic potential, HSE06's valence-band top lies 0.69 eV below r²SCAN's, and its conduction-band bottom 0.54 eV above r²SCAN's, whose gap is 3.96 eV with the supercell's settings. HSE06 can make a gap this wide too narrow, and both limits too hopeful. In our tests the limits were up to 0.7 eV too hopeful in main-group oxides and nitrides, and the gaps fell shortest in salts, while those of titanates and a tantalate were about right. The chemical potentials are bounded by the crystal's competing phases, calculated in our DFT code with r²SCAN at 0 K, and by O₂ at 1000 K and 1 bar, with free energies from CODATA and the NIST-JANAF tables. Any lower form of its own formula is ignored.", "The remaining notes are on the crystal's structure and ground state.", "In a wide-gap oxide of Ti, V, Nb, Ta, Mo or W, the gap in r²SCAN is typically 0 to 15% below the measured edge of absorption, by our tests."], "values": {"host_band_gap_eV": 5.19, "p_type_limit_above_valence_band_eV": null, "n_type_limit_below_conduction_band_eV": null, "growth_for_these_limits": "the best for each doping"}, "structure": {"cell": {"a": 10.029, "b": 6.955, "c": 5.446}, "sites": [["K", "8g", 0.1624, 0.1482, 0.25], ["Ti", "4c", 0, 0.5852, 0.25], ["O", "4c", 0, 0.8379, 0.25], ["O", "8e", 0.3737, 0, 0]], "relaxed_in": "r²SCAN", "starting_structure": "a calculated one from the Materials Project"}, "ground_state": {"method": "r²SCAN", "program": "our DFT code", "energy_above_hull_meV_per_atom": 0, "magnetic_order": "none"}, "notes_on_the_results": {"notes": ["p-type limit: not settled, since the whole cell rearranged around one form of interstitial Ti (4+), which might pin first. The structures that did settle put it at 0.71 eV or more, counted from the valence-band top into the gap. With the Fermi level at that value, the O vacancy (2+) costs nothing. This is with chemical potentials, counted from the elements at 0 K, of −1.69 eV for K, −9.26 eV for Ti and −1.10 eV for O, in equilibrium with O₂ gas at 1000 K and 1 bar and solid K₆Ti₂O₇ from the Materials Project.", "In that growth, with the Fermi level at the valence-band top, the formation energies, in the order in which the donors would pin it, are −1.42 eV for the O vacancy (2+), −1.46 eV for Ti on K (3+), −0.77 eV for K on O (3+), −0.35 eV for interstitial Ti (4+), 0.36 eV for interstitial K (+), 2.15 eV for interstitial Ti (3+, spin 1/2), 1.66 eV for Ti on K (2+, spin 1/2), 2.00 eV for K on O (2+, spin 1/2), 4.29 eV for Ti on O (4+), 1.40 eV for the O vacancy (+, spin 1/2), 6.66 eV for Ti on O (3+, spin 1/2), 4.52 eV for O on Ti (2+), 3.50 eV for O on K (+), 4.59 eV for O on Ti (+, spin 1/2) and 5.16 eV for K on O (+). For Ti on O (2+), Ti on O (6+) and Ti on O (5+) there is only a rough estimate from PBEsol, by which each would pin the Fermi level later. Around the O vacancy (2+), its 2 nearest Ti (at first 1.95 Å away) move about 0.25 Å outwards.", "n-type limit: not settled, since a calculation gave no energy for the Ti vacancy (4−), which might pin first. The structures that did settle put it at 0.41 eV or more, counted from the conduction-band bottom into the gap. With the Fermi level at that value, the K vacancy (−) costs nothing. This is with chemical potentials, counted from the elements at 0 K, of 0.00 eV for K, −0.45 eV for Ti and −5.16 eV for O, in equilibrium with elemental K and solid TiO from the Materials Project.", "In that growth, with the Fermi level at the conduction-band bottom, the formation energies, in the order in which the acceptors would pin it, are −0.41 eV for the K vacancy (−), 1.23 eV for interstitial O (2−), 2.08 eV for O on K (3−), 2.82 eV for O on K (2−, spin 1/2), 9.75 eV for O on Ti (4−), 3.31 eV for interstitial O (−, spin 1/2), 10.55 eV for O on Ti (3−, spin 1/2), 7.49 eV for Ti on O (2−), 5.27 eV for O on K (−), 13.33 eV for O on Ti (2−) and 15.07 eV for O on Ti (−, spin 1/2). Around the K vacancy (−), its 7 nearest O (at first 2.70 to 3.17 Å away) move about 0.1 Å outwards, and its nearest K (at first 3.26 Å away) moves about 0.2 Å inwards.", "O on K (3+), O on K (2+), O on Ti (4+) and O on Ti (3+) are left out, since each doesn't hold that charge here, and takes electrons from the valence band or from distant atoms. O on Ti (6−), O on Ti (5−), K on O (−), Ti on O (4−), Ti on O (−) and Ti on O (3−) are left out, since each doesn't hold that charge here, and gives electrons to the conduction band or to distant atoms. Whether a defect holds a charge was tested only in PBEsol or r²SCAN, so a state that is left out might be held with the Fermi level between r²SCAN's band edge and HSE06's. A hole or an electron in a wide orbital that is made of a band's own states is taken to move with that band's edge from r²SCAN to HSE06. The formation energies above include that change, which is 1.08 eV for Ti on O (2−)."]}, "run_times": {"this_property": ["Our DFT code, r²SCAN single point (12 atoms, 75 k-points): 8 s on 4 vCPUs (AMD EPYC).", "Our DFT code, HSE06 single point with band energies (12 atoms, 36 k-points, bands at 2 k-points): 36 s on 16 vCPUs (AMD EPYC).", "Our DFT code, r²SCAN single point with band energies (12 atoms, 90 k-points, bands at 4 k-points): 8 s on 4 vCPUs (AMD EPYC).", "Our DFT code, r²SCAN DFPT Γ-point phonons, permittivity and Born charges with their ground state (12 atoms, 75 k-points, further k-points of its own for the field's response): 27 s on 16 vCPUs (AMD EPYC).", "pydefect, finite-size charge corrections, 97 runs: 2 to 5 s each on 4 vCPUs, summing to 4.1 min.", "Its runs, timed or not, include those on the perfect crystal, and any on an element, but not those behind its hull of competing phases."]}}